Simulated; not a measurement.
{"formula": "HfTiO4", "space_group": "P1", "property": "pair of antisites", "of": {"defect": "Hf and Ti on each other's sites", "charge": 0}, "method": {"name": "r²SCAN supercell, relaxed in a fixed cell", "program": "dft", "known_error": "It wasn't checked against measurement; in our tests larger cells changed it by up to 0.52 eV, and may change it by more where the two atoms aren't neighbours or leave their sites."}, "notes": ["Two nearby atoms of unlike elements, from among Hf and Ti, were exchanged in a supercell of 96 atoms that repeats every 11.0 Å, and all atoms were relaxed in the fixed cell.", "Only the neutral defect was calculated, though in a crystal with a gap a charged one may cost less.", "An element's sites are numbered in the order in which the structure lists them.", "The values leave out spin–orbit coupling.", "The remaining notes are on the crystal's structure and ground state.", "In a wide-gap oxide of Ti, V, Nb, Ta, Mo or W, the gap in r²SCAN is typically 0 to 15% below the measured edge of absorption, by our tests."], "structure": {"cell": {"a": 4.753, "b": 5.609, "c": 10.083, "alpha": 90.34, "beta": 91.18, "gamma": 90.11}, "sites": [["Hf", "1a", 0, 0, 0], ["Hf", "1a", 0.004, 0.0089, 0.4955], ["Hf", "1a", 0.0099, 0.3785, 0.7545], ["Hf", "1a", 0.5113, 0.5134, 0.4921], ["Ti", "1a", 0.0044, 0.3795, 0.2435], ["Ti", "1a", 0.5012, 0.8626, 0.7501], ["Ti", "1a", 0.5002, 0.8772, 0.2459], ["Ti", "1a", 0.5044, 0.515, 1.0023], ["O", "1a", 0.2124, 0.3056, 0.4047], ["O", "1a", 0.2282, 0.075, 0.1707], ["O", "1a", 0.2414, 0.2994, 0.9241], ["O", "1a", 0.2514, 0.0775, 0.6676], ["O", "1a", 0.2629, 0.5744, 0.1598], ["O", "1a", 0.2825, 0.5877, 0.659], ["O", "1a", 0.2755, 0.7895, 0.9046], ["O", "1a", 0.297, 0.8061, 0.4044], ["O", "1a", 0.7012, 0.8023, 0.0878], ["O", "1a", 0.7207, 0.5807, 0.8464], ["O", "1a", 0.7338, 0.7962, 0.5942], ["O", "1a", 0.7528, 0.5846, 0.327], ["O", "1a", 0.7567, 0.082, 0.3271], ["O", "1a", 0.77, 0.0725, 0.8292], ["O", "1a", 0.7727, 0.3116, 0.0832], ["O", "1a", 0.7896, 0.2965, 0.5833]], "relaxed_in": "r²SCAN", "starting_structure": "a calculated one from the Materials Project"}, "values": {"energy_to_exchange_two_nearby_atoms_eV": -0.12}, "ground_state": {"method": "r²SCAN", "program": "dft", "energy_above_hull_meV_per_atom": 29, "magnetic_order": "none"}, "notes_on_the_results": {"notes": ["The cheapest pair is Hf4–Ti1 (3.52 Å), whose exchange takes −0.12 eV. Since that is below zero, the crystal is lower with some atoms exchanged than in this order.", "The mean distance to the atoms that were nearest to each site goes from 2.07 to 1.98 Å with Ti on Hf4's site (6 O, which end at 1.88 to 2.08 Å) and from 1.91 to 2.04 Å with Hf on Ti1's site (4 O).", "The crystal's gap in r²SCAN is 3.40 eV, and the swap leaves no level deep in it, and no free electrons or holes.", "A learned potential (PET-OMat) gave DFT its first guesses, and found no other low minimum by pushing the atoms around this pair, leaving aside any in which it goes back. Also relaxed: Hf4–Ti1 (3.54 Å), 0.02 eV higher; Hf4–Ti2 (3.25 Å), 0.16 eV higher; Hf4–Ti4 (4.94 Å), 0.16 eV higher; Hf4–Ti4 (5.15 Å), 0.18 eV higher; Hf3–Ti4 (3.48 Å), 0.18 eV higher; Hf3–Ti4 (3.58 Å), 0.20 eV higher; Hf1–Ti1 (3.24 Å), 0.21 eV higher; Hf1–Ti2 (3.51 Å), 0.22 eV higher; Hf1–Ti2 (3.59 Å), 0.23 eV higher; Hf3–Ti1 (4.93 Å), 0.24 eV higher; Hf3–Ti1 (5.15 Å), 0.25 eV higher; Hf1–Ti4 (3.60 Å), 0.28 eV higher; and 28 more."]}, "run_times": {"this_property": ["The learned potential PET-OMat, relaxations of a supercell with an antisite pair (96 atoms, 41 defect positions): 3.1 min on 16 vCPUs (AMD EPYC).", "r²SCAN relaxation in a fixed cell, 37 runs (96 atoms, 8 k-points): from 32 s to 1.7 min (both of those: 5 steps) on 16 vCPUs, summing to 31 min.", "r²SCAN single point, 75 runs: from 12 s (24 atoms, 108 k-points) to 1.8 min (96 atoms, 3×3×3 k-mesh) on 16 vCPUs (AMD EPYC), summing to 79 min.", "r²SCAN single point (24 atoms, 32 k-points): 23 s on 4 vCPUs (AMD EPYC).", "Together these used 30 vCPU-hours.", "Its runs, timed or not, include those on the perfect crystal."]}}